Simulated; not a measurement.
{"formula": "WCo3", "space_group": "P6_3/mmc", "property": "orbital make-up of the electronic states", "method": {"name": "r²SCAN, with Löwdin's projections of the states", "program": "our DFT code", "known_error": "In our tests on 61 crystals, our DFT code and VASP agreed within 0.05 eV on a centre and 1 point on a share nine times in ten, but another choice of orbitals often changes a share by 10 to 60% of itself, and typically moves a centre by 0.1 eV, or by 0.3 for an early metal's d and 0.7 for a metal's p."}, "notes": ["Our DFT code projects the states on free atoms' orbitals, made orthogonal by Löwdin's method, and our own script averages over energy, so counts and shares are approximate.", "A shell's centre is the mean energy of the middle 80% of its filled states, over all its element's atoms, and its marks are the means around their 10% and 90% points. Its count includes its share of the bonds, so a formally empty shell has one too.", "Energies are from the Fermi level, and states are counted down to −12 eV, or −17 for W 5d. A shell may have gaps between its marks, so its centre is a mean and needn't be a level. Weight in a distant band can pull a mark far out, and the centre too.", "Densities of states are of both spins, and are converged to about 5%, except beside narrow peaks and in dips. Those at the Fermi level are averaged over about 0.1 eV, so beside a steep edge they take in its tail.", "The rest of the states lies in shells that aren't named, such as most elements' outer s, or in no orbital, as between the atoms. Most metals' empty p shells aren't projected on, so their neighbours' counts and shares take in part of that weight.", "These states are calculated without spin–orbit coupling, which would split W 5d.", "The remaining notes are on the crystal's structure and ground state.", "r²SCAN puts the magnetic metals Cr, Fe and Co too low in energy beside many of their compounds, so one that has been made can seem unstable, most of all where that element is among its competing phases.", "A non-collinear magnetic order, of which none was calculated, may be lower.", "r²SCAN can give a metal moments that are too large, or that the real one lacks, and can choose the wrong order."], "caution": "The crystal's structure or ground state is in some doubt; see the notes after the results.", "values": {"filled_shells": {"W 5d": {"electrons_per_atom": 5.1, "centre_eV": -3.44, "lower_mark_eV": -5.5, "upper_mark_eV": -1.0}, "Co 3d": {"electrons_per_atom": 7.8, "centre_eV": -2.31, "lower_mark_eV": -4.5, "upper_mark_eV": -0.7}}, "states_at_the_fermi_level_per_eV_per_atom": 0.67, "mean_states_per_eV_per_atom_in_ranges_from_the_fermi_level": {"−1.5 to 0 eV": 1.48, "−0.3 to 0 eV": 0.7, "0 to 0.3 eV": 0.41, "0 to 1.5 eV": 0.83}, "shares_at_the_fermi_level_percent": {"Co 3d": 78, "W 5d": 13, "the rest": 10}, "states_at_the_fermi_level_per_eV_per_atom_of_its_element": {"W 5d": 0.34, "Co 3d": 0.7}}, "structure": {"cell": {"a": 5.071, "c": 4.131}, "sites": [["W", "2c", "1/3", "2/3", 0.25], ["Co", "6h", 0.8373, 0.6746, 0.25]], "relaxed_in": "r²SCAN", "starting_structure": "a measured one from the Crystallography Open Database"}, "ground_state": {"method": "r²SCAN", "program": "our DFT code", "energy_above_hull_meV_per_atom": 88, "magnetic_order": "antiferromagnetic"}, "notes_on_the_results": {"notes": ["Within 1.5 eV of the Fermi level the density of states, per eV and atom and averaged over about 0.1 eV, is highest (2.04) at −1.05 eV. Within 1.5 eV of the Fermi level it is lowest (0.35) at +0.20 eV.", "The remaining notes are on the crystal's structure and ground state.", "Learned potentials relaxed some other structures of this formula and put them higher, and DFT didn't calculate them, so one may still be lower.", "In its magnetic order, a distortion strains the crystal by up to 0.6% and shifts atoms by up to 0.01 Å, which is averaged out in the structure that is given."]}, "run_times": {"this_property": ["Our DFT code, r²SCAN single point with density of states (16 atoms, 252 k-points, 1,664-point k-mesh for the density of states, spin-polarised): 2.0 min on 16 vCPUs (Intel Xeon)."]}}